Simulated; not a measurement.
{"formula": "Cs2GaBr5", "space_group": "I4mm", "property": "band gap", "method": {"name": "HSE06, without phonons or spin–orbit coupling, but for the values that name the coupling", "program": "dft", "known_error": "In our tests on 31 oxides and halides of Zn, Cd, Ga, In, Ge, Sn or Sb, HSE06's gap was nearly always narrower than the measured one, by 0.55 eV on average."}, "structure": {"cell": {"a": 7.745, "c": 10.122}, "sites": [["Cs", "4b", 0, 0.5, 0], ["Ga", "2a", 0, 0, 0.2018], ["Br", "2a", 0, 0, 0.9684], ["Br", "8c", 0.2233, 0.2233, 0.2534]], "relaxed_in": "r²SCAN+rVV10", "starting_structure": "a calculated one from the Alexandria database"}, "values": {"band_gap_eV": 3.5, "gap_type": "direct", "valence_top_at": "Γ", "conduction_bottom_at": "Γ", "least_direct_gap_eV": 3.5, "band_gap_with_spin_orbit_eV": 3.47}, "ground_state": {"method": "r²SCAN+rVV10", "program": "dft", "energy_above_hull_meV_per_atom": 52, "band_gap_eV": 2.73, "magnetic_order": "none"}, "notes_on_the_results": {"notes": ["The gap with spin–orbit coupling is HSE06's, less the 0.03 eV that the coupling takes from the gap in r²SCAN on this structure."]}, "run_times": {"this_property": ["HSE06 single point with band energies (8 atoms, 3×3×3 k-mesh, bands at 4 k-points): 23 s on 16 vCPUs (Intel Xeon).", "r²SCAN single point, 2 runs (8 atoms): 7 s (3×3×3 k-mesh) and 10 s (5×5×5 k-mesh) on 4 vCPUs (Intel Xeon).", "r²SCAN single point with band energies, 2 runs (8 atoms, 3×3×3 k-mesh): 8 s (bands at 3 k-points) and 16 s (bands at 37 k-points) on 4 vCPUs (Intel Xeon).", "r²SCAN+SOC single point with band energies (8 atoms, 3×3×3 k-mesh, with a search for the band edges over many further k-points): 27 s on 16 vCPUs (Intel Xeon).", "Together these used 16 vCPU-minutes.", "Of these, the runs added for a study of the band edges with spin–orbit coupling (methods run: r²SCAN, r²SCAN+SOC) used 9.9 vCPU-minutes.", "A calculation may also rest on runs that weren't added for it."]}}